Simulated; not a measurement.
{"formula": "BaMnO3", "space_group": "P6_3/mmc", "property": "the paramagnet's gap, local moments and mass enhancement, from its d electrons' repulsion", "method": {"name": "DFT+DMFT, starting from the crystal as relaxed in r²SCAN+U (U = 1.7 eV on Mn)", "program": "w2dynamics 1.1.5; Quantum ESPRESSO 7.5; TRIQS 4.0.2", "settings": {"double_counting": "following", "kelvin": 600, "anion_u": true}, "run_in": "r²SCAN+DMFT at 600 K", "by_quantity": ["band gap: r²SCAN+DMFT at 600 K, paramagnetic"], "in_general": "Dynamical mean-field theory solves open d shells' density–density repulsion by quantum Monte Carlo, without magnetic order, spin–orbit coupling or correlations between atoms. It starts from DFT, with a fixed U lowering anions' p levels. U is from linear response (±0.5 eV), and J 70% of the atom's. Gaps are mostly within 1 eV of measurement (Fe₂O₃'s is nearly doubled), γ within about threefold. Some Mott insulators stay metallic. Its bands are r²SCAN's, or PBEsol's if that loop fails, lets a d count run away or loses a high spin. In our tests its gaps on r²SCAN's and PBEsol's bands differed by up to about 0.8 eV, either way. On r²SCAN's its γ was lower in 9 of 10 metals, typically by 15%, and so further below measurement in 8. On r²SCAN's bands over a third of the high-spin oxides of Mn, Fe and Co didn't settle, and so got no values. On PBEsol's, the fluoride MnF₂'s gap is 2 to 4 eV too narrow. Quantum ESPRESSO gives the bands and U. TRIQS gives the orbitals and lattice sums, and w2dynamics the Monte Carlo, which TRIQS repeats. Our own scripts run the loop, fit the self-energy, and derive gaps, masses and γ.", "caveats": ["A broad band may give none, though it holds many states. The gap is found from a self-energy that is continued from imaginary frequencies, so gaps that differ by under about 0.4 eV may differ only by noise.", "Hund's coupling, the double counting and the use of a U on anions were chosen here to suit measured gaps, masses and heat capacities, perhaps including this crystal's."]}, "notes": ["DFT+DMFT of the paramagnet at 600 K, by w2dynamics and TRIQS on Quantum ESPRESSO's r²SCAN bands without spin (with a GGA's pseudopotentials). The p levels are lowered by a fixed U, from linear response in other compounds: 8 eV on O. The d shells have U from linear response in PBEsol and J at 70% of the free atom's: 7.1 and 0.76 eV for Mn."], "structure": {"cell": {"a": 5.715, "c": 4.842}, "sites": [["Ba", "2c", "1/3", "2/3", 0.25], ["Mn", "2a", 0, 0, 0], ["O", "6h", 0.8517, 0.7034, 0.25]], "relaxed_in": "r²SCAN+U (U = 1.7 eV on Mn)", "starting_structure": "a calculated one from the Materials Project"}, "values": {"paramagnet's_state_by_DMFT_(insulator_semimetal_bad_metal_damped_metal_or_Fermi_liquid)": "insulator", "paramagnet's_gap_by_DMFT_in_eV": 1.7, "magnetic_ions'_share_of_the_states_at_the_poorer_edge_of_the_gap_by_DMFT_taken_as_0_if_there_is_no_gap_or_a_wide_band_sets_it_in_%": 61, "mass_enhancement_by_DMFT": null, "electronic_heat_capacity_coefficient_γ_by_DMFT_per_formula_unit_in_mJ/(mol_K²)": null, "paramagnet's_largest_lasting_local_moment_along_one_axis_by_DMFT_in_μB": 2.8, "largest_instantaneous_local_moment_along_one_axis_by_DMFT_in_μB": 3.05}, "notes_on_the_results": {"notes": ["The paramagnet is an insulator, with a gap of 1.7 eV, where the bands have none. In their nearest 0.5 eV, the main bodies of states are 61% Mn d on the filled side and 84% Mn d on the empty one.", "Mn's d shell holds 4.44 electrons with its share of the bonds (4.90 in the bands), and that number fluctuates by ±0.82. Electrons in each orbital, lowest level first (x lies along a, and z at right angles to a and b): t₂g 1.09 × 2; t₂g (dz²) 1.11; eg 0.58 × 2.", "Mn's moment is 3.05 μB at any instant, as a root mean square along one axis, and 2.84 μB of that lasts rather than being screened. Its d states peak at about −4.7, −1.5, +1.7 and +3.4 eV from the middle of the gap. Peaks that lie over 1 eV away are rough, and may merge. A broad band may give none, though it holds many states. The gap is found from a self-energy that is continued from imaginary frequencies, so gaps that differ by under about 0.4 eV may differ only by noise."]}, "run_times": {"this_calculation": ["Quantum ESPRESSO, DFPT@PBEsol linear-response Hubbard U with its ground state (10 atoms, 1 perturbed atom, coarse k- and q-meshes): 4.3 min on 16 vCPUs (Intel Xeon)."]}}